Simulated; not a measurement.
{"formula": "CsVOF4", "space_group": "Pnma", "property": "effective masses", "method": {"name": "r²SCAN without spin–orbit coupling or phonons, as the bare bands' conductivity masses, averaged over each edge's carriers at 300 K", "program": "The DFT code and BoltzTraP2 26.3.1"}, "notes": ["A carrier's mass is the harmonic mean over directions.", "The distance to the next band is the least at one k-point, among the states within 0.1 eV of the edge.", "Values are capped at 50 mₑ. A heavier mass is only rough, and the interpolation's noise can make it far too light.", "Coordinates of k are in the reciprocal axes of the conventional cell.", "The remaining notes are on the crystal's structure and ground state.", "In a chromate or an alkali metal's vanadate, the gap in r²SCAN can be too wide, as four were by 15 to 23% in our tests."], "caution": "Some of these results are doubtful; see the notes after them.", "values": {"electron_mass_mₑ": "over 50", "electron_masses_by_direction_mₑ": {"along b": "over 50", "along a": "over 50", "along c": "over 50"}, "electron_density_of_states_mass_mₑ": 50, "effective_density_of_conduction_states_at_300_K_per_cm3": 8.8e+21, "conduction_bottom_at": "near k = (0, 0.4, 0)", "distance_to_the_next_conduction_band_eV": 0.0, "hole_mass_mₑ": 14, "hole_masses_by_direction_mₑ": {"along a": 7.2, "along b": 18, "along c": "over 50"}, "hole_density_of_states_mass_mₑ": 18, "effective_density_of_valence_states_at_300_K_per_cm3": 2e+21, "valence_top_at": "Γ", "distance_to_the_next_valence_band_eV": 0.0}, "structure": {"cell": {"a": 5.556, "b": 6.275, "c": 13.956}, "sites": [["Cs", "4c", 0.0087, 0.25, 0.1288], ["V", "4c", 0.5256, 0.25, 0.8564], ["O", "4c", 0.2597, 0.25, 0.5798], ["F", "4c", 0.1565, 0.25, 0.7646], ["F", "4c", 0.2934, 0.25, 0.9455], ["F", "8d", 0.0219, 0.0318, 0.3372]], "relaxed_in": "r²SCAN", "starting_structure": "a measured one from the Crystallography Open Database"}, "ground_state": {"method": "r²SCAN", "program": "dft", "energy_above_hull_meV_per_atom": 0, "magnetic_order": "none"}, "notes_on_the_results": {"notes": ["Electrons, whose edge lies at a point near k = (0, 0.4, 0): 63 mₑ along b, 840 along a and 1400 along c, with a harmonic mean of 170. Their density-of-states mass, with all bands and valleys, is 49.7 mₑ. Two bands meet at the edge.", "The valence band comes within 0.02 eV of its top at a point near k = (0, 0.4, 0) too.", "Holes, whose edge lies at Γ: 7.19 mₑ along a, 17.6 along b and 87 along c, with a harmonic mean of 14.5. Their band comes within 0.02 eV of that edge at a point near k = (0, 0.4, 0), where the gap counts as direct. Their density-of-states mass, with all bands and valleys, is 18.3 mₑ. At the edge's own wavevector, the next band lies 0.02 eV lower. Among the states within 0.1 eV of the edge, that vertical distance falls to zero.", "The remaining notes are on the crystal's structure and ground state.", "The crystal's relaxation moved far from the starting structure."], "on_the_method": {"known_error": "We have no test on bands as narrow as its electrons' and holes', whose masses depend strongly on the functional, and whose real carriers often hop as small polarons."}}, "run_times": {"this_property": ["r²SCAN single point with band energies, 4 runs (28 atoms, 24 k-points): from 12 s (bands at 33 k-points) to 52 s (bands at 320 k-points) on 16 vCPUs (AMD EPYC), summing to 2.2 min.", "r²SCAN single point with band energies, 2 runs (28 atoms, 24 k-points): 19 s (bands at 2 k-points) and 23 s (bands at 4 k-points) on 4 vCPUs (AMD EPYC).", "BoltzTraP2, band interpolation and Boltzmann transport (28 atoms, 16 bands, 150 irreducible k-points): 5 s on 4 vCPUs (AMD EPYC).", "Together these used 38 vCPU-minutes."]}}